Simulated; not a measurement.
{"material": "amorphous LaScO₃ on 4H-SiC", "family": "amorphous insulators on GaN and silicon carbide", "design": {"channel": "4H-SiC", "host": "La", "guest": "Sc", "share": 0.5, "nitrogen": 0}, "what": "one cell of amorphous LaScO₃", "formula": "La20Sc20O60", "method": "Quenched from the melt with the learned potential PET-MAD, which also gave the vibrations, and relaxed with its cell in r²SCAN (our DFT code). The gap with vibrations is from one snapshot, so its difference from the gap at rest is noisy. A gap is at Γ. It passes over one filled level for every 20 anions, and up to as many empty ones that are spread over fewer than ten atoms. The optical permittivity is from r²SCAN in VASP.", "check_against_measurements": {"summary": "Barriers for holes were compared with 18 photoemission values from three groups, mostly of simple oxides on GaN. A change of insulator within one group's values was 0.63 eV off, against 1.03 eV for predicting no change, but among the metal oxides alone it was hardly better than predicting no change. Barriers for electrons failed the same check (1.6 eV off, no better than no change), and oxynitrides, the interface's own dipole and the other properties are unchecked.", "properties": {"barrier for holes": {"bar": "missed, with an error in a change of 0.63 eV, where 0.5 was allowed and predicting no change gives 1.03", "least_change_taken_as_resolved": "0.65 eV"}}, "failed": {"barrier for electrons": "an error in a change of 1.63 eV, against a bar of 0.50 and 1.60 for predicting no change"}}, "known_limit": "Against 12 measured cases on GaN and SiC, ten of this method's conduction edges were within about 0.8 eV, as often high as low. MgO's was about 3 eV too low, and that of an oxide of Al and Ti 1.5 eV too high. So a change in the barrier for electrons between insulators was no better than predicting none.", "caveats": ["By our own rule, a cell is partly crystallised if its cations' strongest Bragg peak is over half a perfect crystal's. Glassy ones have 0.15 to 0.4 of it, and some lie between.", "The hybrid's gaps of these glasses can miss those of real films by about 2 eV either way. Silica's is 9.9 eV against a measured 8.9 (Afanas'ev and Stesmans, 2000), and MgO's barriers on GaN are 2.3 eV for holes and 0.1 for electrons, against a measured 1.2 and 2.8 (Supardan and colleagues, 2019)."], "quench_ps": 14.1, "partly_crystallised": false, "density_g_cm3": 5.031, "optical_permittivity_zz": 4.118, "gap_ev": {"r2scan": 3.814, "hse06": 4.822, "dielectric_dependent_pbe0": 5.505, "dielectric_dependent_pbe0_with_vibrations": 5.337}, "cations": {"La": {"anions_around": 6.55, "median_bond_angstrom": 2.476}, "Sc": {"anions_around": 5.55, "median_bond_angstrom": 2.087}}, "largest_force_left_ev_angstrom": 0.039, "structure_from_learned_potential": {"lattice_angstrom": [[11.551, 0.0, 0.0], [0.0, 11.551, 0.0], [0.0, 0.0, 11.551]], "sites_fractional": [["La", 0.4348, 0.4986, 0.9006], ["O", 0.7121, 0.7909, 0.6563], ["O", 0.6514, 0.9533, 0.5043], ["Sc", 0.5257, 0.1946, 0.275], ["La", 0.6702, 0.4699, 0.1453], ["Sc", 0.9415, 0.3243, 0.0484], ["Sc", 0.2432, 0.3134, 0.113], ["La", 0.2794, 0.6446, 0.5892], ["O", 0.1203, 0.3178, 0.6721], ["O", 0.6658, 0.2656, 0.1859], ["O", 0.1477, 0.8689, 0.9606], ["La", 0.8484, 0.8757, 0.5212], ["O", 0.7547, 0.7404, 0.8788], ["Sc", 0.4353, 0.1212, 0.5413], ["O", 0.7209, 0.4624, 0.3684], ["Sc", 0.2956, 0.3304, 0.6212], ["La", 0.4918, 0.1206, 0.8241], ["O", 0.2403, 0.0367, 0.5075], ["La", 0.5942, 0.9226, 0.3061], ["Sc", 0.0556, 0.8631, 0.7964], ["O", 0.7994, 0.7125, 0.3985], ["O", 0.1915, 0.6901, 0.1631], ["Sc", 0.1279, 0.702, 0.9955], ["O", 0.4568, 0.5232, 0.3627], ["Sc", 0.9633, 0.6277, 0.6858], ["La", 0.3927, 0.6629, 0.2052], ["O", 0.96, 0.8002, 0.6625], ["O", 0.2083, 0.9469, 0.2896], ["Sc", 0.8779, 0.5507, 0.3817], ["La", 0.3531, 0.8201, 0.8599], ["La", 0.3405, 0.9915, 0.1234], ["O", 0.9836, 0.6403, 0.076], ["Sc", 0.7779, 0.9011, 0.8054], ["O", 0.5318, 0.0647, 0.1575], ["La", 0.8539, 0.7626, 0.2026], ["La", 0.7066, 0.1074, 0.0525], ["O", 0.6558, 0.1982, 0.4072], ["La", 0.9652, 0.1703, 0.703], ["O", 0.0907, 0.4083, 0.047], ["O", 0.0933, 0.0289, 0.7429], ["La", 0.6169, 0.7826, 0.0241], ["O", 0.3047, 0.3494, 0.9565], ["O", 0.2258, 0.4509, 0.2312], ["O", 0.1185, 0.5583, 0.6668], ["O", 0.0113, 0.6493, 0.3145], ["Sc", 0.3282, 0.9009, 0.4129], ["Sc", 0.0708, 0.5299, 0.1913], ["O", 0.4312, 0.9726, 0.67], ["O", 0.0181, 0.6781, 0.8549], ["O", 0.9399, 0.2589, 0.8837], ["O", 0.4111, 0.8586, 0.2682], ["O", 0.4172, 0.8047, 0.0465], ["Sc", 0.8628, 0.6119, 0.945], ["O", 0.6243, 0.5087, 0.8598], ["O", 0.5029, 0.5543, 0.0812], ["Sc", 0.6689, 0.6393, 0.7488], ["La", 0.6064, 0.6435, 0.4315], ["O", 0.8394, 0.5471, 0.774], ["O", 0.7524, 0.6422, 0.0829], ["O", 0.6421, 0.9669, 0.8915], ["O", 0.899, 0.1749, 0.1381], ["O", 0.632, 0.2343, 0.9143], ["O", 0.8218, 0.4349, 0.9993], ["O", 0.5744, 0.1747, 0.635], ["O", 0.2182, 0.831, 0.7066], ["O", 0.2355, 0.4493, 0.4924], ["Sc", 0.2486, 0.0106, 0.676], ["O", 0.4142, 0.2916, 0.4872], ["La", 0.6135, 0.3639, 0.5291], ["La", 0.7528, 0.3623, 0.8163], ["O", 0.9204, 0.9436, 0.8974], ["La", 0.0268, 0.0183, 0.0545], ["O", 0.8153, 0.0228, 0.6774], ["La", 0.1531, 0.444, 0.8444], ["O", 0.5063, 0.7266, 0.7617], ["O", 0.6278, 0.5413, 0.6074], ["O", 0.3382, 0.4587, 0.7196], ["Sc", 0.3388, 0.4015, 0.3552], ["O", 0.6003, 0.7253, 0.2462], ["O", 0.3569, 0.0139, 0.9199], ["Sc", 0.1263, 0.7855, 0.2886], ["O", 0.448, 0.0566, 0.3826], ["O", 0.9995, 0.9002, 0.2188], ["O", 0.2592, 0.6192, 0.9122], ["O", 0.7922, 0.2705, 0.6143], ["Sc", 0.7206, 0.1132, 0.5572], ["O", 0.9333, 0.5203, 0.5356], ["O", 0.1691, 0.1506, 0.1351], ["La", 0.8384, 0.2582, 0.3273], ["O", 0.3323, 0.174, 0.6863], ["O", 0.3842, 0.2809, 0.2289], ["La", 0.0934, 0.0944, 0.3664], ["O", 0.0349, 0.2784, 0.4278], ["O", 0.228, 0.7531, 0.4273], ["O", 0.7304, 0.9159, 0.1424], ["Sc", 0.5481, 0.8532, 0.6259], ["O", 0.4584, 0.7807, 0.5005], ["O", 0.8942, 0.0697, 0.4406], ["Sc", 0.0705, 0.4135, 0.5341], ["O", 0.9261, 0.4341, 0.241]]}, "structure_after_r2scan": {"lattice_angstrom": [[11.766, -0.062, 0.108], [-0.062, 11.179, -0.06], [0.108, -0.06, 11.638]], "sites_fractional": [["La", 0.4499, 0.4821, 0.8791], ["O", 0.7134, 0.7894, 0.6652], ["O", 0.6501, 0.9433, 0.5005], ["Sc", 0.5223, 0.197, 0.2845], ["La", 0.6636, 0.476, 0.1506], ["Sc", 0.939, 0.3301, 0.0751], ["Sc", 0.2433, 0.3198, 0.108], ["La", 0.2759, 0.6533, 0.5889], ["O", 0.1195, 0.3172, 0.6664], ["O", 0.6672, 0.2676, 0.2016], ["O", 0.1482, 0.8704, 0.9497], ["La", 0.8503, 0.8702, 0.5087], ["O", 0.7614, 0.7288, 0.8775], ["Sc", 0.4415, 0.1259, 0.546], ["O", 0.7176, 0.4651, 0.3773], ["Sc", 0.2928, 0.3317, 0.6201], ["La", 0.5029, 0.1147, 0.8352], ["O", 0.2825, 0.037, 0.5391], ["La", 0.5833, 0.9138, 0.3005], ["Sc", 0.0599, 0.8502, 0.7868], ["O", 0.786, 0.7187, 0.3743], ["O", 0.1811, 0.7068, 0.1673], ["Sc", 0.1273, 0.7069, 0.9979], ["O", 0.4565, 0.5163, 0.3229], ["Sc", 0.9558, 0.6188, 0.6854], ["La", 0.3824, 0.6581, 0.1775], ["O", 0.9584, 0.7951, 0.6578], ["O", 0.2029, 0.965, 0.2953], ["Sc", 0.8722, 0.5582, 0.3786], ["La", 0.3573, 0.8112, 0.8611], ["La", 0.3355, 0.9983, 0.1316], ["O", 0.9841, 0.6437, 0.0771], ["Sc", 0.7866, 0.8985, 0.8031], ["O", 0.5318, 0.0649, 0.1627], ["La", 0.8691, 0.7818, 0.1925], ["La", 0.7174, 0.1064, 0.0657], ["O", 0.6404, 0.2016, 0.4255], ["La", 0.978, 0.1586, 0.622], ["O", 0.0904, 0.4104, 0.0528], ["O", 0.0996, 0.0373, 0.7463], ["La", 0.6176, 0.7756, 0.0153], ["O", 0.3012, 0.3508, 0.9512], ["O", 0.2295, 0.4603, 0.2281], ["O", 0.1106, 0.5577, 0.6597], ["O", 0.0111, 0.6494, 0.3193], ["Sc", 0.3245, 0.912, 0.4178], ["Sc", 0.0737, 0.5382, 0.1943], ["O", 0.4502, 0.954, 0.6989], ["O", 0.0238, 0.6647, 0.8533], ["O", 0.9446, 0.2375, 0.9191], ["O", 0.3953, 0.853, 0.2681], ["O", 0.4187, 0.8253, 0.0431], ["Sc", 0.8659, 0.6061, 0.9492], ["O", 0.6164, 0.4413, 0.7714], ["O", 0.5171, 0.555, 0.0494], ["Sc", 0.6721, 0.626, 0.7457], ["La", 0.5912, 0.6392, 0.4078], ["O", 0.8367, 0.5308, 0.7796], ["O", 0.7594, 0.6457, 0.0887], ["O", 0.6558, 0.9671, 0.8994], ["O", 0.9062, 0.1771, 0.1712], ["O", 0.6364, 0.2327, 0.9334], ["O", 0.8175, 0.4309, 0.0059], ["O", 0.5787, 0.1705, 0.6519], ["O", 0.2226, 0.8265, 0.7126], ["O", 0.2361, 0.4509, 0.4864], ["Sc", 0.2679, 0.0194, 0.708], ["O", 0.4185, 0.2993, 0.491], ["La", 0.614, 0.3758, 0.5676], ["La", 0.7763, 0.3289, 0.8245], ["O", 0.9312, 0.9347, 0.8896], ["La", 0.0704, 0.0774, 0.9469], ["O", 0.8198, 0.0223, 0.6744], ["La", 0.1548, 0.4532, 0.8456], ["O", 0.5219, 0.6895, 0.816], ["O", 0.6032, 0.582, 0.5913], ["O", 0.328, 0.4707, 0.7163], ["Sc", 0.3376, 0.3983, 0.3498], ["O", 0.5779, 0.7166, 0.2234], ["O", 0.3265, 0.0258, 0.8959], ["Sc", 0.1217, 0.7943, 0.3106], ["O", 0.4506, 0.0558, 0.3846], ["O", 0.9809, 0.9012, 0.3188], ["O", 0.2627, 0.6188, 0.927], ["O", 0.7981, 0.2725, 0.6126], ["Sc", 0.7157, 0.1087, 0.5626], ["O", 0.9283, 0.5228, 0.5307], ["O", 0.1671, 0.1532, 0.1197], ["La", 0.8171, 0.2689, 0.3477], ["O", 0.3512, 0.1875, 0.6993], ["O", 0.3747, 0.2682, 0.2278], ["La", 0.0542, 0.099, 0.3014], ["O", 0.0305, 0.2657, 0.4442], ["O", 0.2165, 0.7661, 0.4423], ["O", 0.7289, 0.9152, 0.149], ["Sc", 0.5573, 0.8463, 0.6175], ["O", 0.4494, 0.7826, 0.5014], ["O", 0.8706, 0.0819, 0.454], ["Sc", 0.0735, 0.422, 0.5313], ["O", 0.9252, 0.4356, 0.2426]]}, "run_times": ["r²SCAN and HSE06 on the channel's crystal in our DFT code (8 atoms): 8 s on 16 vCPUs (Intel Xeon).", "melt, quench and vibrations of the glass with PET-MAD, 6 runs (100 atoms): 2,043 to 2,118 s each on 4 vCPUs (AMD EPYC).", "r²SCAN relaxation of the glass in our DFT code, 6 runs (100 atoms): 109 to 695 s each on 16 vCPUs (AMD EPYC, Intel Xeon).", "levels of the glass in our DFT code, once with HSE06 and twice with dielectric-dependent PBE0, 6 runs (100 atoms): 292 to 590 s each on 16 vCPUs (AMD EPYC, Intel Xeon).", "melt and quench of the insulator on the channel with PET-MAD, 10 runs (270 atoms): 639 to 3,447 s each on 16 vCPUs (AMD EPYC, Intel Xeon).", "r²SCAN relaxation of the stack in our DFT code, 10 runs (366 atoms): 250 to 533 s each on 16 vCPUs (AMD EPYC, Intel Xeon)."]}